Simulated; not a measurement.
{"material": "amorphous Al₅₄B₄₆ oxide", "family": "silicate glasses and oxynitrides", "design": {"base": "Al", "second": "B", "second_percent": 46, "third": null, "third_percent": 0, "fourth": null, "fourth_percent": 0, "nitrogen": 0}, "nominal_atomic_percent": {"Al": 21.6, "B": 18.4, "O": 60.0}, "method": "One cell of this glass, which learned potentials quenched from the melt and DFT then relaxed. One cell's values scatter about the glass's. Springs kept the hot anions from pairing. So fast a quench leaves more disorder than a real glass has, and the composition may really crystallise or unmix. VASP then calculated the cells in r²SCAN+rVV10 at one k-point, without spin. A cell counts as relaxed if no force is over 0.15 eV/Å. A learned potential proposes how the ions follow a strain or a field, and directions in which it slides are pinned. That can leave one cell's modulus a fifth too high. The moduli are Voigt's averages, an upper bound. Neighbours are counted within 1.32 times the cation's usual distance to its three nearest anions, and their means are over the cations. The mean bond length averages each kind of bond's median. The formation energy is from the elements' crystals and molecules, whose runs had their own cutoff and k-meshes, with no correction. The electrons' responses are plain r²SCAN's. The spectrum is of independent electrons on a finer mesh, with the empty bands raised by HSE06's shift. Tauc's line is fitted where α is 30,000 to 200,000 per cm, and no gap is given where it ends well below the cells' lowest transitions. The index is at 633 nm, from ε∞ in a finite field, with that spectrum's dispersion.", "check_against_measurements": {"summary": "Against measurements on dense films and bulk glasses of oxides and oxynitrides, this method's mean error, and its root-mean-square error in a change, were: density 1% low and 5% (45 cases); Young's modulus 18% low and 21% (29 cases); index 1% high and 3% (34 cases); dielectric constant κ 3% low and 37% (76 cases); Tauc gap 13% low and 23% (31 cases, and 1 with no value). Over amorphous materials of all sorts, they were 1% high and 2% for 50 bond lengths, and 1% high and 13% for 53 coordination numbers. No formation energy or thermal conductivity was compared.", "properties": {"density": {"bar": "met", "least_change_taken_as_resolved": "12%"}, "Young's modulus": {"bar": "missed, with an error in a change of 21% (23% among films), against a bar of 11% and 64% for predicting no change", "least_change_taken_as_resolved": "26%"}, "refractive index": {"bar": "missed, with an error in a change of 4.1% among films, against a bar of 3.5% and 19% for predicting no change", "least_change_taken_as_resolved": "7%"}, "dielectric constant κ": {"bar": "missed, with an error in a change of 37% (45% among films), against a bar of 15% and 90% for predicting no change", "least_change_taken_as_resolved": "57%"}, "Tauc gap": {"bar": "missed, with an error in a change of 23%, against a bar of 9% and 39% for predicting no change", "least_change_taken_as_resolved": "26%"}, "mean bond length": {"bar": "missed, with an error in a change of 2.7% among films, against a bar of 2% and 22% for predicting no change", "least_change_taken_as_resolved": "4%"}, "mean coordination number": {"bar": "missed, with an error in a change of 13% (15% among films), against a bar of 10% and 69% for predicting no change", "least_change_taken_as_resolved": "17%"}}}, "atoms_in_the_cell": {"Al": 21, "B": 19, "O": 60}, "density_g_per_cm3": 2.514, "youngs_modulus_gpa": 86.887, "mean_coordination": 3.825, "mean_bond_length_angstrom": 1.64, "formation_energy_ev_per_atom": -2.876, "static_dielectric_constant": 5.71, "refractive_index": 1.574, "tauc_gap_ev": 6.607, "bulk_modulus_gpa": 70.364, "shear_modulus_gpa": 33.568, "electronic_dielectric_constant": 2.446, "hse06_gap_between_levels_at_gamma_ev": 5.721, "failures": [], "structure_from_the_learned_potential": {"cubic_cell_side_angstrom": 10.466, "positions_angstrom": {"Al": [[6.948, 3.708, 4.099], [1.258, 4.753, 4.853], [3.231, 2.705, 6.64], [8.829, 2.205, 9.477], [6.668, 3.247, 7.25], [9.486, 8.133, 8.881], [7.82, 4.211, 1.238], [1.784, 1.871, 9.514], [4.628, 5.742, 2.937], [2.123, 4.139, 1.651], [9.998, 4.35, 2.854], [4.169, 2.623, 3.101], [3.395, 10.065, 6.252], [0.108, 10.443, 5.536], [1.837, 8.778, 7.871], [6.372, 6.145, 5.404], [8.996, 5.112, 6.065], [4.309, 9.892, 9.448], [5.579, 0.965, 5.108], [8.475, 10.106, 0.839], [6.192, 1.445, 0.587]], "B": [[9.939, 5.4, 8.878], [5.839, 9.81, 2.495], [6.016, 4.369, 10.019], [4.15, 7.791, 4.73], [7.151, 6.796, 0.2], [8.382, 7.91, 6.352], [4.487, 4.87, 7.004], [8.812, 6.884, 2.017], [0.754, 9.953, 10.13], [3.873, 1.846, 0.55], [4.581, 8.046, 1.238], [2.244, 6.073, 7.043], [8.175, 1.367, 6.753], [6.867, 8.826, 9.426], [3.886, 5.598, 0.361], [10.358, 3.682, 10.439], [9.393, 8.943, 3.312], [1.799, 2.125, 4.403], [6.117, 8.902, 5.874]], "O": [[3.812, 6.634, 4.144], [3.14, 4.965, 7.205], [8.697, 9.787, 2.538], [2.748, 2.596, 0.445], [3.436, 9.553, 7.986], [7.402, 8.861, 6.289], [1.923, 0.177, 9.99], [6.011, 9.738, 9.025], [0.599, 8.904, 9.159], [4.675, 4.853, 10.039], [5.804, 10.452, 3.663], [6.927, 1.647, 6.134], [8.888, 3.677, 10.438], [5.199, 8.566, 2.35], [9.184, 0.616, 6.43], [9.432, 8.075, 7.143], [2.462, 2.153, 8.01], [6.517, 7.51, 9.7], [5.355, 9.948, 6.18], [8.223, 9.138, 9.646], [0.395, 4.709, 9.627], [9.381, 6.523, 9.42], [4.025, 8.701, 0.238], [2.254, 7.104, 7.873], [5.343, 5.854, 6.761], [6.531, 4.004, 8.797], [5.605, 7.82, 5.132], [2.598, 5.453, 0.582], [4.633, 1.724, 1.68], [0.107, 2.319, 9.703], [7.891, 1.175, 0.03], [6.9, 5.463, 0.332], [9.496, 7.573, 2.933], [6.34, 3.289, 0.633], [7.866, 7.451, 1.185], [2.14, 3.259, 5.289], [8.09, 6.667, 5.734], [4.565, 6.594, 1.315], [5.584, 2.592, 4.138], [6.171, 5.337, 3.793], [2.548, 2.051, 3.283], [4.565, 1.176, 9.997], [10.217, 10.206, 0.476], [0.771, 1.37, 4.716], [9.577, 4.943, 7.638], [9.932, 4.524, 4.713], [6.465, 10.3, 1.357], [7.398, 4.232, 5.802], [3.846, 1.265, 5.723], [9.958, 9.223, 4.492], [0.382, 3.609, 1.333], [1.392, 5.982, 6.005], [1.49, 9.87, 6.514], [3.362, 8.776, 5.054], [9.005, 5.528, 1.933], [1.295, 4.81, 3.127], [8.183, 2.258, 7.847], [4.866, 3.517, 6.829], [3.844, 4.241, 2.54], [8.189, 3.474, 2.869]]}}, "structure_relaxed_by_dft": {"cubic_cell_side_angstrom": 10.459, "positions_angstrom": {"Al": [[6.95, 3.695, 4.096], [1.255, 4.753, 4.849], [3.228, 2.716, 6.629], [8.828, 2.205, 9.464], [6.669, 3.251, 7.237], [9.488, 8.136, 8.882], [7.81, 4.197, 1.232], [1.792, 1.878, 9.505], [4.633, 5.728, 2.929], [2.125, 4.136, 1.648], [9.989, 4.337, 2.851], [4.159, 2.614, 3.106], [3.39, 10.061, 6.246], [0.105, 10.426, 5.543], [1.834, 8.77, 7.87], [6.377, 6.151, 5.39], [8.993, 5.115, 6.061], [4.308, 9.886, 9.436], [5.573, 0.97, 5.11], [8.459, 10.111, 0.848], [6.187, 1.443, 0.585]], "B": [[9.928, 5.404, 8.878], [5.847, 9.806, 2.507], [6.008, 4.37, 10.002], [4.145, 7.786, 4.72], [7.146, 6.785, 0.18], [8.389, 7.916, 6.344], [4.493, 4.871, 6.998], [8.79, 6.874, 2.017], [0.754, 9.959, 10.138], [3.871, 1.846, 0.552], [4.578, 8.044, 1.245], [2.237, 6.067, 7.05], [8.173, 1.359, 6.749], [6.867, 8.823, 9.4], [3.879, 5.602, 0.353], [10.356, 3.683, 10.424], [9.372, 8.93, 3.329], [1.786, 2.112, 4.397], [6.11, 8.902, 5.874]], "O": [[3.816, 6.622, 4.132], [3.145, 4.96, 7.205], [8.698, 9.786, 2.545], [2.751, 2.61, 0.441], [3.429, 9.548, 7.98], [7.397, 8.86, 6.293], [1.928, 0.19, 10.005], [6.005, 9.732, 9.003], [0.6, 8.917, 9.154], [4.663, 4.851, 10.023], [5.823, 10.447, 3.676], [6.931, 1.647, 6.117], [8.883, 3.679, 10.419], [5.192, 8.568, 2.361], [9.187, 0.604, 6.445], [9.435, 8.069, 7.146], [2.482, 2.151, 8.008], [6.526, 7.496, 9.657], [5.344, 9.947, 6.186], [8.221, 9.137, 9.643], [0.406, 4.711, 9.613], [9.372, 6.528, 9.43], [4.034, 8.703, 0.238], [2.242, 7.095, 7.89], [5.351, 5.855, 6.748], [6.52, 4.0, 8.78], [5.602, 7.817, 5.125], [2.593, 5.458, 0.591], [4.626, 1.712, 1.688], [0.112, 2.316, 9.677], [7.883, 1.181, 0.025], [6.895, 5.452, 0.319], [9.469, 7.558, 2.945], [6.329, 3.28, 0.632], [7.843, 7.443, 1.181], [2.128, 3.254, 5.287], [8.09, 6.667, 5.725], [4.568, 6.591, 1.312], [5.577, 2.596, 4.137], [6.18, 5.331, 3.78], [2.535, 2.047, 3.275], [4.568, 1.173, 9.989], [10.202, 10.204, 0.486], [0.76, 1.356, 4.717], [9.552, 4.946, 7.64], [9.921, 4.52, 4.707], [6.477, 10.293, 1.362], [7.394, 4.236, 5.794], [3.833, 1.27, 5.707], [9.919, 9.196, 4.525], [0.383, 3.604, 1.326], [1.386, 5.977, 6.008], [1.488, 9.858, 6.512], [3.357, 8.776, 5.044], [8.99, 5.517, 1.93], [1.296, 4.794, 3.124], [8.174, 2.258, 7.84], [4.87, 3.512, 6.813], [3.847, 4.23, 2.532], [8.188, 3.459, 2.863]]}}, "run_times": ["melt and quench on the learned potential PET-MAD-S 1.6, 6 runs (100 atoms): 4,538 to 5,126 s each on 4 vCPUs (Intel Xeon).", "r²SCAN+rVV10 relaxation in VASP, 6 runs (100 atoms): 172 to 455 s each on 16 vCPUs (AMD EPYC, Intel Xeon).", "r²SCAN response to a field in VASP, 4 runs (100 atoms): 468 to 3,882 s each on 16 vCPUs (AMD EPYC, Intel Xeon).", "r²SCAN+rVV10 force constants in VASP, 4 runs (100 atoms): 500 to 660 s each on 16 vCPUs (AMD EPYC).", "r²SCAN+rVV10 elastic constants in VASP, 6 runs (100 atoms): 543 to 813 s each on 16 vCPUs (AMD EPYC, Intel Xeon).", "HSE06 levels in VASP, 4 runs (100 atoms): 81 to 133 s each on 16 vCPUs (AMD EPYC, Intel Xeon).", "r²SCAN optical spectrum in VASP, 4 runs (100 atoms): 264 to 329 s each on 16 vCPUs (AMD EPYC, Intel Xeon).", "r²SCAN response to a field in VASP (again, by damped steps, as the Born charges had missed their sum rule) (100 atoms): 1,441 s on 16 vCPUs (AMD EPYC)."]}